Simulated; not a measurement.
{"formula": "YNi2Te3", "space_group": "P2_1/m", "property": "optical response and colour of a metal", "method": {"name": "r²SCAN", "program": "dft", "known_error": "In our tests on 21 metals, its reflectance near 633 nm missed the measured one by 4 percentage points in the median, but by 19 to 28 in copper, TiN and AuAl₂, and in an earlier test by 38 in VN."}, "notes": ["The spectrum is that of independent particles, without local fields or spin–orbit coupling. The free electrons' damping isn't calculated, but taken as 0.1 eV. The transitions between bands are smeared by 0.1 eV, and their lifetimes, which would smooth peaks and dips, are left out.", "A reflectance is a flat surface's at normal incidence, and the colour is that of its mirror reflection in daylight. They and ε are means over polarisations. The film is free-standing and has that mean ε, and the sunlight is AM1.5G. The sphere is far smaller than the wavelength, and a value for a range is a mean over photon energy. The dip is the lowest clear local minimum from 390 to 750 nm, and its place is only rough.", "The lowest plasmon is taken as the first energy at which ε₁ rises through zero with an ε₂ under 2, or under 5 if that zero is sharp. The strongest peak of energy loss can lie far higher. Over 8 eV ε₁ often grazes zero, so the plasmon can be many eV wide, and another zero could have counted. Its energy hasn't been tested against measurement."], "values": {"unscreened_plasma_energy_of_free_electrons_eV": 2.84, "least_unscreened_plasma_energy_over_polarisations_eV": 1.76, "polarisation_of_plasmon_and_onset": "in the direction in which the crystal conducts best", "lowest_plasmon_eV": 16.53, "interband_onset_eV": null, "reflectance_percent": {"450 nm": 32, "550 nm": 33, "633 nm": 30, "650 nm": 30}, "permittivity_at_633_nm": {"ε1": 3.0, "ε2": 6.2}, "dip_in_reflectance": {"wavelength_nm": 410, "reflectance_percent": 28}, "interband_ε2": {"0.5 eV": 45, "0.75 eV": 31, "1 eV": 19, "1.25 eV": 9.7, "1.5 eV": 7.7, "2 eV": 6.2, "3 eV": 6.5, "5 eV": 6.0}, "colour_CIELAB": {"L*": 64, "a*": -3, "b*": 2, "C*": 3}, "sunlight_absorbed_by_an_opaque_piece_percent": 55, "daylight_through_a_10_nm_film_percent": 49, "width_of_hyperbolic_range_eV": 0.0, "absorption_of_a_small_sphere_in_water_um2_per_um3": {"400 to 700 nm": 19, "700 to 1350 nm": 14}, "mean_interband_ε2_from_800_to_2500_nm": 21}, "structure": {"cell": {"a": 6.757, "b": 4.034, "c": 11.049, "beta": 97.35}, "sites": [["Y", "2e", 0.1926, 0.25, 0.3335], ["Ni", "2e", 0.4655, 0.25, 0.5679], ["Ni", "2e", 0.9357, 0.25, 0.8973], ["Te", "2e", 0.5794, 0.25, 0.7999], ["Te", "2e", 0.7603, 0.25, 0.4412], ["Te", "2e", 0.8544, 0.25, 0.1121]], "relaxed_in": "r²SCAN", "starting_structure": "a calculated one from the Alexandria database"}, "ground_state": {"method": "r²SCAN", "program": "dft", "energy_above_hull_meV_per_atom": 144, "magnetic_order": "none"}, "notes_on_the_results": {"notes": ["The free electrons' plasma energy is 2.84 eV (3.9 along b, 2.4 at 29° from a and 1.8 at 22° from c). The plasmon is given for light polarised in the direction in which the crystal conducts best. That polarisation's ε₁ first rises through zero at 2.16 eV, but with an ε₂ of 6.8 that is too damped to count as a plasmon. The lowest zero that is sharp, or has little loss, is the plasmon at 16.53 eV.", "Up to 8 eV, the mean ε₂ of the transitions between bands has local peaks of 8.1 at 2.4 eV and 7.5 at 6.2 eV. For light polarised in the direction in which the crystal conducts best, the ε₂ of the transitions between bands is already over 1 at 0.3 eV, the lowest energy that is looked at, so no onset is given. A clear window, in which it stays under 1 just above the plasmon, is looked for only where the plasmon lies under 5 eV.", "At 633 nm, by axis, ε is −0.74 + 8.1i along b, 4.0 + 4.2i along a and 5.9 + 6.4i perpendicular to the ab plane. Depending on the polarisation, the reflectance runs from 20 to 41%, a contrast of 20 points by the unrounded values.", "Between 0.5 and 5 eV, a small sphere of it in water absorbs with its most prominent peak at 1.60 eV, where its cross-section for each volume is 21 μm² per μm³ and ε is −1.0 + 5.3i for the polarisation that absorbs most. By 5 eV that cross-section has risen further, to 40. The sphere's plasmon needs ε₁ near −3.5 and a small ε₂.", "From 6.23 eV to 7.40 eV, ε₁ is negative for one polarisation and positive for another, and that is the widest of several such stretches. But to count as hyperbolic it has to be larger in size than ε₂ in both, and no such range is 0.05 eV wide. Within that stretch it comes nearest at 6.54 eV, where ε is −1.1 + 8.1i at 15° from a and 0.93 + 7.0i along b."]}, "run_times": {"this_property": ["r²SCAN single point with independent-particle optics (12 atoms, 210 k-points, 105-point k-mesh for the optics, 211 bands, k·p interpolation between the k-points): 70 s on 16 vCPUs (Intel Xeon)."]}}